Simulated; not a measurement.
{"formula": "Ba4Pt2Zn", "space_group": "Cm", "property": "relaxed structure and formation energy", "method": {"name": "r²SCAN", "program": "our DFT code", "known_error": "On alloys and other crystals with few anions or none in our tests, it missed measured formation enthalpies by 0.05 eV per atom and volumes by 1.5% on average. Its competing phases and elements may have used any of our builds. Put on one zero, their energies agreed within 0.13 meV per atom in nine of ten, but about one magnetic run in fifty ended in another state."}, "notes": ["A learned potential took the relaxation's first steps, and DFT finished it. No distortion of lower symmetry was looked for, except any that an order of spins or orbitals brings, so the crystal may be unstable against one.", "The values with spin–orbit coupling rest on a further run, with no atom moved. All the others leave it out. In our tests on six compounds, our DFT code and VASP differed by 0.01 eV per atom on average in the coupling's effect on the formation energy.", "The hull is built from a list of measured and predicted phases of these elements, in the same method. Most of those were relaxed by a learned potential and then loosely by DFT, which in a few left the potential's cell as it was.", "In our tests the cohesive energies of 22 transition metals missed by 0.4 eV per atom on average, and a compound carries its elements' errors in proportion.", "The states at the Fermi level are averaged over about 0.1 eV.", "A label such as Ba1 counts that element's sites, in the structure's order.", "The formation energy is relative to bcc Ba, fcc Pt and hcp Zn.", "Our list of phases has no other structure of this formula, so none was compared."], "values": {"formation_energy_eV_per_atom": -0.583, "energy_above_hull_meV_per_atom": 80, "cohesive_energy_eV_per_atom": 3.58, "band_gap_eV": 0.0, "states_at_fermi_level_per_eV_per_atom": 0.64, "unenhanced_sommerfeld_coefficient_mJ_per_K2_per_mol_of_atoms": 1.5, "density_g_per_cm3": 6.5, "volume_Å3_per_atom": 36.67, "magnetic_order": "none", "formation_energy_with_spin_orbit_eV_per_atom": -0.546, "band_gap_with_spin_orbit_eV": 0.0, "states_at_fermi_level_with_spin_orbit_per_eV_per_atom": 0.64, "dimensions_of_bonding": 3, "is_polar": true, "nearest_neighbours_Å": {"Pt–Zn": 2.67, "Ba–Pt": 3.18, "Ba–Zn": 3.24}, "neighbours": {"Ba1": "3 Pt (2 at 3.21 and 1 at 3.28 Å), 2 Zn at 3.24 and 3.46 Å and 2 Ba at 4.06 Å", "Ba2": "3 Pt (2 at 3.19 and 1 at 3.23 Å), 2 Zn at 3.27 and 3.60 Å and 8 Ba at 4.06 to 4.38 Å", "Ba3": "4 Pt (1 at 3.28, 1 at 3.32 and 2 at 3.44 Å), 1 Zn at 3.69 Å and 3 Ba (2 at 3.88 and 1 at 4.09 Å)", "Ba4": "4 Pt (1 at 3.28, 2 at 3.41 and 1 at 3.55 Å), 3 Ba (2 at 3.81 and 1 at 4.09 Å) and 1 Zn at 3.84 Å", "Ba5": "4 Pt at 3.21 to 3.52 Å, 2 Zn at 3.45 and 3.49 Å and 3 Ba (1 at 3.88 and 2 at 4.06 Å)", "Ba6": "3 Pt (2 at 3.18 and 1 at 3.21 Å), 2 Zn at 3.40 and 3.48 Å and 6 Ba at 3.81 to 4.35 Å", "Pt1": "7 Ba at 3.18 to 3.55 Å", "Pt2": "7 Ba at 3.18 to 3.28 Å and 2 Pt at 3.29 Å", "Pt3": "1 Zn at 2.67 Å, 7 Ba at 3.19 to 3.52 Å and 1 Pt at 3.29 Å", "Zn1": "7 Ba at 3.40 to 3.69 Å", "Zn2": "2 Pt at 2.67 Å (110° apart) and 7 Ba at 3.24 to 3.84 Å"}, "lowest_mixture_of_other_formulas": [{"formula": "Ba2PtZn", "space_group": "R3m", "share_of_atoms": 0.571, "formation_energy_eV_per_atom": -0.618, "structure_is_from": "Alexandria"}, {"formula": "Ba2Pt", "space_group": "R-3m", "share_of_atoms": 0.429, "formation_energy_eV_per_atom": -0.723, "structure_is_from": "Alexandria"}], "energy_above_that_mixture_meV_per_atom": 80}, "structure": {"cell": {"a": 12.873, "b": 9.727, "c": 8.661, "beta": 108.77}, "sites": [["Ba", "2a", 0, 0, 0], ["Ba", "2a", 0.0033, 0, 0.5072], ["Ba", "2a", 0.4724, 0, 0.9787], ["Ba", "2a", 0.4854, 0, 0.5135], ["Ba", "4b", 0.2147, 0.2337, 0.8578], ["Ba", "4b", 0.2373, 0.237, 0.3698], ["Pt", "2a", 0.2691, 0, 0.1363], ["Pt", "2a", 0.2684, 0, 0.6335], ["Pt", "4b", 0.426, 0.2746, 0.7148], ["Zn", "2a", 0.7748, 0, 0.1352], ["Zn", "2a", 0.8007, 0, 0.658]], "relaxed_in": "r²SCAN", "before_relaxation": {"source": "a calculated one from the Alexandria database", "space_group": "Cm", "cell": {"a": 13.061, "b": 9.706, "c": 8.782, "beta": 109}, "sites": [["Ba", "2a", 0, 0, 0], ["Ba", "2a", 0.0027, 0, 0.5109], ["Ba", "2a", 0.4733, 0, 0.9819], ["Ba", "2a", 0.4845, 0, 0.512], ["Ba", "4b", 0.2128, 0.2357, 0.8589], ["Ba", "4b", 0.2328, 0.2369, 0.3708], ["Pt", "2a", 0.2699, 0, 0.138], ["Pt", "2a", 0.2706, 0, 0.6381], ["Pt", "4b", 0.4242, 0.2698, 0.7161], ["Zn", "2a", 0.7776, 0, 0.1405], ["Zn", "2a", 0.7996, 0, 0.6577]]}}, "notes_on_the_results": {"notes": ["No lower state came from starting with parallel spins."]}, "run_times": {"relaxation_and_ground_state": ["The learned potential PET-MAD, first guess at the structure, which DFT may not use (14 atoms): 35 s on 4 vCPUs (AMD EPYC).", "Our DFT code, r²SCAN single point, 2 runs (14 atoms): 49 s (72 k-points, light settings) and 5.9 min (24 k-points, spin-polarised) on 4 vCPUs (Intel Xeon).", "Our DFT code, r²SCAN single point, 2 runs (14 atoms, 72 k-points, spin-polarised, light settings): 54 s each on 16 vCPUs.", "Our DFT code, r²SCAN relaxation, 2 runs (14 atoms): 21 s (90 k-points, 5 steps) and 29 s (180 k-points, 4 steps) on 16 vCPUs (AMD EPYC).", "Our DFT code, r²SCAN single point with band energies (14 atoms, 105 k-points, bands at 149 k-points): 38 s on 16 vCPUs (AMD EPYC).", "Our DFT code, r²SCAN single point with density of states (14 atoms, 45 k-points, 360-point k-mesh for the density of states): 23 s on 16 vCPUs (AMD EPYC).", "Our DFT code, r²SCAN+SOC single point with density of states (14 atoms, 45 k-points, 360-point k-mesh for the density of states): 69 s on 16 vCPUs (AMD EPYC).", "Together these used 1.8 vCPU-hours."]}}